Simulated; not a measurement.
{"formula": "ZnCr2S4", "space_group": "Fd-3m", "property": "relaxed structure and ground state", "method": {"name": "B3LYP", "program": "dft", "in_general": "The crystal is relaxed with density functional theory in a plane-wave PAW code, using B3LYP, a hybrid functional that was fitted to molecules, with a fifth of exact exchange, with spin. DFT starts from a learned potential's guess (PET-MAD or PET-OMat) where that lies near the starting structure, and from the starting structure too where the guess goes far. A few collinear magnetic orders are tried wherever a moment survives, and the relaxation keeps the starting symmetry unless such an order lowers it. All this is at 0 K, for perfectly ordered crystals, without zero-point energy, spin–orbit coupling, a Hubbard U or long-range dispersion forces. Here r²SCAN relaxes each crystal first and searches its magnetic orders. B3LYP then relaxes it again on a coarser k-mesh, and its energy is corrected to the usual mesh by the change that r²SCAN shows between the two. In HSE06, where we tested it, that leaves an error of about 2 meV per atom in an insulator, and up to 20 in a metal. Where both functionals give a crystal no moments and a gap of over 0.15 eV, and r²SCAN shows that the coarser mesh displaces its structure, that is corrected in the same way."}, "caution": "Some of these results are doubtful; see the notes after them.", "structure": {"origin_choice": 2, "cell": {"a": 10.156}, "sites": [["Zn", "8a", 0.125, 0.125, 0.125], ["Cr", "16d", 0.5, 0.5, 0.5], ["S", "32e", 0.2603, 0.2603, 0.2603]], "relaxed_in": "B3LYP", "starting_structure": "a measured one from the Crystallography Open Database", "before_relaxation": {"space_group": "Fd-3m", "origin_choice": 2, "cell": {"a": 9.974}, "sites": [["Zn", "8a", 0.125, 0.125, 0.125], ["Cr", "16d", 0.5, 0.5, 0.5], ["S", "32e", 0.2596, 0.2596, 0.2596]]}}, "values": {"volume_Å3_per_atom": 18.71, "density_g_per_cm3": 3.77, "formation_energy_eV_per_atom": -1.089, "band_gap_eV": 2.06, "least_direct_gap_eV": 2.17, "magnetic_order": "ferromagnetic", "net_spin_moment_μB_per_formula_unit": 6.0, "largest_atomic_spin_moment_μB": 2.84}, "measured": ["Measured at an unlisted temperature: a = 9.974 Å (Wittlinger et al., Physics and Chemistry of Minerals, 1997; COD 9006521). The relaxed volume is 5.6% larger. In the measured cell, the relaxed fractional coordinates put every atom within 0.02 Å of its measured place."], "notes_on_the_results": {"notes": ["Relaxed ZnCr₂S₄: space group Fd-3m, 14 atoms in the primitive cell, 18.71 Å³ per atom, 3.77 g/cm³", "Neighbours: Zn has 4 S at 2.38 Å [ZnS₄ tetrahedron]. Cr has 6 S at 2.44 Å [CrS₆ octahedron, angles 85 to 95°]. S has 1 Zn at 2.38 Å and 3 Cr at 2.44 Å. The shortest Cr–Cr distance is 3.59 Å.", "Formation energy: −1.089 eV per atom, from hcp Zn (space group P6_3/mmc), antiferromagnetic bcc Cr (space group Im-3m) and orthorhombic S₈ (space group Fddd).", "Magnetism: ferromagnetic, with a net moment of 6.00 μB per formula unit (μ₀M = 0.534 T). The moments within atomic spheres, whose radii are about 0.4 of each atom's shortest bond and so grow with it, are Cr 2.84, S −0.07 μB. r²SCAN searched the magnetic orders from seven collinear starts, and its best with opposed spins was then relaxed in B3LYP too. In B3LYP that lies 5.1 meV per Cr above parallel spins. In r²SCAN itself, the best order with opposed spins lies 1.5 meV per Cr above parallel spins.", "r²SCAN had relaxed the crystal to 17.88 Å³ per atom.", "In our tests HSE06 gave gaps of over 1 eV to several magnetic chalcogenides of V to Ni that may really be metals. So this one's gap may be false too, and its energy and structure are less sure than usual.", "Band gap (B3LYP): 2.06 eV, from the top of the valence bands at Γ in the majority spin to the bottom of the conduction bands at Γ in the other. The least direct gap within one spin is 2.17 eV, at Γ. On this structure r²SCAN's gap is 1.09 eV, from a point near k = (0.44, 0.33, 0) to Γ, and its least direct gap within one spin is 1.22 eV. Here k is in the reciprocal axes of the conventional cell."], "on_the_method": {"caveats": ["In our tests HSE06 gave gaps of over 1 eV to several magnetic chalcogenides of V to Ni that may really be metals. So this one's gap may be false too, and its energy and structure are less sure than usual."]}}, "run_times": {"this_calculation": ["r²SCAN single point, 12 runs: from 6 s (14 atoms, 4×4×4 k-mesh, light settings) to 27 s (28 atoms, 32 k-points, spin-polarised, light settings) on 4 vCPUs, summing to 2.8 min.", "r²SCAN single point, 2 runs (28 atoms, spin-polarised): 14 s (72 k-points) and 20 s (108 k-points) on 16 vCPUs (Intel Xeon).", "r²SCAN relaxation (14 atoms, 4×4×4 k-mesh, spin-polarised, 5 steps): 16 s on 4 vCPUs (Intel Xeon).", "r²SCAN relaxation (28 atoms, 36 k-points, spin-polarised, 4 steps): 10 s on 16 vCPUs (AMD EPYC).", "B3LYP single point (14 atoms, 4×4×4 k-mesh, spin-polarised): 27 s on 16 vCPUs (AMD EPYC).", "B3LYP single point (28 atoms, 32 k-points, spin-polarised): 50 s on 32 vCPUs (AMD EPYC).", "PBEsol+U single point, 2 runs (spin-polarised): 7 s (14 atoms, 2×2×2 k-mesh) and 11 s (28 atoms, 4 k-points) on 4 vCPUs (Intel Xeon).", "B3LYP single point (14 atoms, 4×4×4 k-mesh, spin-polarised): 56 s on 16 vCPUs (AMD EPYC).", "B3LYP single point (28 atoms, 32 k-points, spin-polarised): 5.5 min on 32 vCPUs (AMD EPYC).", "B3LYP relaxation (14 atoms, 4×4×4 k-mesh, spin-polarised, 5 steps): 3.5 min on 16 vCPUs (Intel Xeon).", "B3LYP relaxation (28 atoms, 32 k-points, spin-polarised, 5 steps): 3.0 min on 32 vCPUs (AMD EPYC).", "r²SCAN single point with band energies (14 atoms, 6×6×6 k-mesh, bands at 21 k-points, spin-polarised): 7 s on 16 vCPUs (Intel Xeon).", "r²SCAN single point with band energies (14 atoms, 6×6×6 k-mesh, bands at 9 k-points, spin-polarised): 11 s on 4 vCPUs (AMD EPYC).", "B3LYP single point with band energies (14 atoms, 3×3×3 k-mesh, bands at 2 k-points, spin-polarised): 23 s on 16 vCPUs (AMD EPYC).", "Together these used 6.9 vCPU-hours."]}}